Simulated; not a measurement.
{"material": "amorphous Si₈₇Al₁₃ oxynitride with 22% N", "family": "silicate glasses and oxynitrides", "design": {"base": "Si", "second": "Al", "second_percent": 13, "third": null, "third_percent": 0, "fourth": null, "fourth_percent": 0, "nitrogen": 22}, "nominal_atomic_percent": {"Al": 4.74, "N": 13.98, "O": 49.57, "Si": 31.71}, "method": "One cell of this glass, which learned potentials quenched from the melt and DFT then relaxed. One cell's values scatter about the glass's. Springs kept the hot anions from pairing. So fast a quench leaves more disorder than a real glass has, and the composition may really crystallise or unmix. VASP then calculated the cells in r²SCAN+rVV10 at one k-point, without spin. A cell counts as relaxed if no force is over 0.15 eV/Å. A learned potential proposes how the ions follow a strain or a field, and directions in which it slides are pinned. That can leave one cell's modulus a fifth too high. The moduli are Voigt's averages, an upper bound. Neighbours are counted within 1.32 times the cation's usual distance to its three nearest anions, and their means are over the cations. The mean bond length averages each kind of bond's median. The formation energy is from the elements' crystals and molecules, whose runs had their own cutoff and k-meshes, with no correction. The electrons' responses are plain r²SCAN's. The spectrum is of independent electrons on a finer mesh, with the empty bands raised by HSE06's shift. Tauc's line is fitted where α is 30,000 to 200,000 per cm, and no gap is given where it ends well below the cells' lowest transitions. The index is at 633 nm, from ε∞ in a finite field, with that spectrum's dispersion.", "check_against_measurements": {"summary": "Against measurements on dense films and bulk glasses of oxides and oxynitrides, this method's mean error, and its root-mean-square error in a change, were: density 1% low and 5% (45 cases); Young's modulus 18% low and 21% (29 cases); index 1% high and 3% (34 cases); dielectric constant κ 3% low and 37% (76 cases); Tauc gap 13% low and 23% (31 cases, and 1 with no value). Over amorphous materials of all sorts, they were 1% high and 2% for 50 bond lengths, and 1% high and 13% for 53 coordination numbers. No formation energy or thermal conductivity was compared.", "properties": {"density": {"bar": "met", "least_change_taken_as_resolved": "12%"}, "Young's modulus": {"bar": "missed, with an error in a change of 21% (23% among films), against a bar of 11% and 64% for predicting no change", "least_change_taken_as_resolved": "26%"}, "refractive index": {"bar": "missed, with an error in a change of 4.1% among films, against a bar of 3.5% and 19% for predicting no change", "least_change_taken_as_resolved": "7%"}, "dielectric constant κ": {"bar": "missed, with an error in a change of 37% (45% among films), against a bar of 15% and 90% for predicting no change", "least_change_taken_as_resolved": "57%"}, "Tauc gap": {"bar": "missed, with an error in a change of 23%, against a bar of 9% and 39% for predicting no change", "least_change_taken_as_resolved": "26%"}, "mean bond length": {"bar": "missed, with an error in a change of 2.7% among films, against a bar of 2% and 22% for predicting no change", "least_change_taken_as_resolved": "4%"}, "mean coordination number": {"bar": "missed, with an error in a change of 13% (15% among films), against a bar of 10% and 69% for predicting no change", "least_change_taken_as_resolved": "17%"}}}, "atoms_in_the_cell": {"Al": 4, "N": 14, "O": 49, "Si": 32}, "density_g_per_cm3": 2.631, "youngs_modulus_gpa": 110.895, "mean_coordination": 4.0, "mean_bond_length_angstrom": 1.675, "formation_energy_ev_per_atom": -2.475, "static_dielectric_constant": 5.3, "refractive_index": 1.635, "tauc_gap_ev": 5.841, "bulk_modulus_gpa": 71.139, "shear_modulus_gpa": 44.709, "electronic_dielectric_constant": 2.632, "hse06_gap_between_levels_at_gamma_ev": 5.228, "failures": [], "structure_from_the_learned_potential": {"cubic_cell_side_angstrom": 10.802, "positions_angstrom": {"Al": [[6.528, 6.683, 2.332], [9.918, 5.892, 6.551], [6.975, 0.713, 9.612], [9.144, 2.546, 0.438]], "N": [[6.158, 10.349, 8.385], [8.441, 9.766, 1.861], [0.758, 0.675, 9.2], [10.576, 8.459, 0.693], [8.222, 1.712, 1.759], [7.758, 8.173, 8.884], [5.579, 8.757, 5.695], [5.988, 6.528, 7.203], [6.339, 8.499, 2.667], [3.269, 6.669, 6.145], [6.485, 2.276, 10.402], [8.367, 4.158, 0.084], [4.834, 0.671, 6.117], [6.832, 5.122, 3.36]], "O": [[5.116, 6.363, 1.406], [9.241, 5.733, 4.719], [4.212, 8.818, 7.641], [3.99, 8.772, 3.557], [1.52, 9.091, 2.609], [10.343, 1.81, 5.803], [5.869, 2.587, 4.342], [9.373, 0.58, 3.874], [10.448, 8.321, 8.767], [2.279, 1.926, 0.667], [5.343, 7.899, 10.04], [5.685, 3.112, 1.883], [9.961, 6.177, 10.334], [1.477, 2.58, 7.448], [7.62, 1.279, 5.709], [2.746, 0.078, 4.142], [6.294, 5.383, 10.187], [9.707, 7.777, 3.192], [10.711, 0.216, 1.658], [8.172, 6.93, 1.265], [6.115, 10.688, 4.038], [7.116, 4.454, 5.896], [3.145, 1.021, 9.151], [1.849, 4.454, 0.045], [3.115, 2.339, 4.821], [9.297, 10.484, 7.921], [9.759, 2.356, 8.184], [8.834, 1.033, 10.038], [3.844, 5.805, 9.895], [4.541, 4.325, 6.845], [2.215, 4.494, 5.413], [1.846, 8.657, 5.122], [0.992, 6.395, 4.072], [4.154, 4.431, 3.613], [10.006, 5.399, 2.143], [2.023, 10.132, 0.321], [5.913, 0.433, 1.662], [1.855, 3.6, 2.711], [8.65, 8.133, 6.639], [1.544, 6.919, 9.87], [2.257, 4.99, 8.126], [10.74, 2.933, 0.902], [10.502, 4.315, 6.565], [6.711, 3.853, 8.31], [6.788, 9.903, 10.722], [8.565, 5.85, 7.633], [8.72, 3.207, 4.272], [2.305, 0.349, 6.672], [0.504, 6.902, 6.547]], "Si": [[9.19, 0.424, 2.283], [9.199, 8.271, 1.732], [9.119, 8.885, 8.044], [10.291, 6.297, 3.492], [5.124, 6.387, 10.621], [1.955, 1.148, 8.021], [6.128, 1.16, 5.052], [6.93, 3.91, 9.941], [4.67, 7.577, 6.613], [2.769, 3.719, 4.071], [6.754, 9.819, 1.642], [7.59, 7.111, 7.536], [9.926, 0.882, 8.835], [6.574, 1.896, 1.291], [2.516, 9.334, 3.833], [5.628, 3.851, 3.31], [6.096, 4.768, 7.116], [9.108, 5.524, 0.725], [10.742, 2.851, 6.983], [1.474, 3.274, 1.122], [2.061, 0.763, 10.376], [1.666, 7.102, 5.481], [5.516, 9.147, 4.027], [5.215, 9.996, 6.993], [8.995, 1.735, 4.925], [3.076, 5.039, 6.707], [6.376, 8.965, 9.427], [0.061, 7.494, 10.094], [2.304, 5.494, 9.683], [3.239, 0.88, 5.446], [0.816, 9.7, 1.311], [7.955, 4.608, 4.534]]}}, "structure_relaxed_by_dft": {"cubic_cell_side_angstrom": 10.784, "positions_angstrom": {"Al": [[6.514, 6.67, 2.325], [9.893, 5.886, 6.541], [6.953, 0.722, 9.591], [9.123, 2.538, 0.432]], "N": [[6.154, 10.336, 8.372], [8.422, 9.751, 1.858], [0.757, 0.668, 9.182], [10.562, 8.444, 0.69], [8.2, 1.707, 1.754], [7.751, 8.165, 8.87], [5.572, 8.736, 5.695], [5.972, 6.509, 7.205], [6.328, 8.48, 2.662], [3.263, 6.648, 6.142], [6.462, 2.277, 10.385], [8.346, 4.149, 0.085], [4.826, 0.669, 6.104], [6.828, 5.114, 3.349]], "O": [[5.102, 6.327, 1.405], [9.224, 5.727, 4.715], [4.189, 8.814, 7.63], [3.992, 8.746, 3.564], [1.528, 9.061, 2.602], [10.338, 1.8, 5.802], [5.863, 2.581, 4.322], [9.356, 0.573, 3.872], [10.433, 8.326, 8.747], [2.281, 1.921, 0.665], [5.344, 7.891, 10.033], [5.666, 3.121, 1.872], [9.938, 6.17, 10.301], [1.493, 2.575, 7.435], [7.612, 1.288, 5.715], [2.747, 0.083, 4.117], [6.295, 5.389, 10.148], [9.687, 7.767, 3.193], [10.698, 0.211, 1.658], [8.155, 6.922, 1.256], [6.133, 10.663, 4.04], [7.1, 4.443, 5.88], [3.147, 1.013, 9.129], [1.842, 4.457, 0.055], [3.116, 2.341, 4.811], [9.281, 10.477, 7.882], [9.756, 2.366, 8.179], [8.806, 1.034, 10.015], [3.84, 5.8, 9.866], [4.525, 4.298, 6.835], [2.195, 4.485, 5.408], [1.845, 8.65, 5.121], [0.995, 6.387, 4.069], [4.143, 4.439, 3.617], [9.991, 5.396, 2.135], [2.037, 10.106, 0.317], [5.882, 0.438, 1.674], [1.841, 3.598, 2.709], [8.633, 8.101, 6.619], [1.544, 6.917, 9.85], [2.239, 4.973, 8.117], [10.719, 2.92, 0.893], [10.489, 4.314, 6.546], [6.694, 3.831, 8.292], [6.776, 9.906, 10.71], [8.549, 5.824, 7.632], [8.721, 3.201, 4.262], [2.297, 0.333, 6.649], [0.496, 6.895, 6.545]], "Si": [[9.174, 0.425, 2.28], [9.184, 8.259, 1.729], [9.103, 8.876, 8.013], [10.277, 6.288, 3.489], [5.117, 6.376, 10.601], [1.955, 1.13, 8.0], [6.123, 1.162, 5.048], [6.915, 3.902, 9.922], [4.656, 7.561, 6.615], [2.756, 3.719, 4.067], [6.735, 9.811, 1.647], [7.573, 7.086, 7.538], [9.906, 0.882, 8.817], [6.553, 1.896, 1.293], [2.517, 9.315, 3.826], [5.615, 3.855, 3.303], [6.079, 4.751, 7.103], [9.091, 5.516, 0.715], [10.738, 2.854, 6.971], [1.469, 3.268, 1.122], [2.061, 0.757, 10.356], [1.663, 7.096, 5.484], [5.521, 9.124, 4.03], [5.209, 9.983, 6.986], [8.988, 1.728, 4.924], [3.064, 5.02, 6.702], [6.372, 8.958, 9.418], [0.06, 7.489, 10.069], [2.299, 5.489, 9.669], [3.235, 0.88, 5.429], [0.824, 9.679, 1.307], [7.947, 4.599, 4.525]]}}, "run_times": ["melt and quench on the learned potential PET-MAD-S 1.6 (with VASP's single points, to correct its pressure), 6 runs (96 to 104 atoms): 5,469 to 7,789 s each on 4 vCPUs (AMD EPYC).", "r²SCAN+rVV10 relaxation in VASP, 6 runs (96 to 104 atoms): 220 to 524 s each on 16 vCPUs (AMD EPYC, Intel Xeon).", "r²SCAN response to a field in VASP, 4 runs (96 to 104 atoms): 1,194 to 2,447 s each on 16 vCPUs (AMD EPYC, Intel Xeon).", "r²SCAN+rVV10 force constants in VASP, 4 runs (96 to 104 atoms): 389 to 604 s each on 16 vCPUs (AMD EPYC, Intel Xeon).", "r²SCAN+rVV10 elastic constants in VASP, 6 runs (96 to 104 atoms): 537 to 1,073 s each on 16 vCPUs (AMD EPYC, Intel Xeon).", "HSE06 levels in VASP, 4 runs (96 to 104 atoms): 106 to 133 s each on 16 vCPUs (AMD EPYC).", "r²SCAN optical spectrum in VASP, 4 runs (96 to 104 atoms): 468 to 607 s each on 16 vCPUs (AMD EPYC, Intel Xeon).", "r²SCAN response to a field in VASP (again, by damped steps, as the Born charges had missed their sum rule), 2 runs (96 to 104 atoms): 1,887 to 3,807 s each on 16 vCPUs (AMD EPYC)."]}